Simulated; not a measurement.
{"formula": "BiAuOS", "space_group": "P2_1", "property": "orbital make-up of the electronic states", "method": {"name": "r²SCAN, with Löwdin's projections of the states", "program": "our DFT code", "known_error": "In our tests on 61 crystals, our DFT code and VASP agreed within 0.05 eV on a centre and 1 point on a share nine times in ten, but another choice of orbitals often changes a share by 10 to 60% of itself, and typically moves a centre by 0.1 eV, or by 0.3 for an early metal's d and 0.7 for a metal's p."}, "notes": ["Our DFT code projects the states on free atoms' orbitals, made orthogonal by Löwdin's method, and our own script averages over energy, so counts and shares are approximate.", "A shell's centre is the mean energy of the middle 80% of its filled states, over all its element's atoms, and its marks are the means around their 10% and 90% points. Its count includes its share of the bonds, so a formally empty shell has one too.", "What a shell has below the lowest energy that is counted, as in the 2s bands of N, O and F, is left out, so its count can be short.", "Energies are from the valence-band top, and states are counted down to −12 eV, or −17 for Bi 6s. A shell may have gaps between its marks, so its centre is a mean and needn't be a level. Weight in a distant band can pull a mark far out, and the centre too.", "The shares of the highest filled and the lowest empty state are means over any states that are degenerate with them. Those within 0.3 eV can differ, since a flatter band nearby can outweigh that state.", "The rest of the states lies in shells that aren't named, such as most elements' outer s, or in no orbital, as between the atoms. Most metals' empty p shells aren't projected on, so their neighbours' counts and shares take in part of that weight.", "These states are calculated without spin–orbit coupling, which would split Au 5d and Bi 6p.", "The remaining notes are on the crystal's structure and ground state.", "Without spin–orbit coupling, the gap in r²SCAN of a compound of Pb, Bi or Po can be far wider than the real one, as it is in PbTe and Bi₂Te₃.", "With spin–orbit coupling a gap in r²SCAN is usually too narrow, so it needn't be nearer the real one than the gap without."], "structure": {"cell": {"a": 5.721, "b": 5.684, "c": 10.705, "beta": 98.58}, "sites": [["Bi", "2a", -0.0035, 0, 0.1239], ["Bi", "2a", 0.4664, 0.9982, 0.8902], ["Au", "2a", 0.144, 0.4377, 0.487], ["Au", "2a", 0.4064, 0.188, 0.3117], ["O", "2a", 0.2549, 0.2487, 0.9977], ["O", "2a", 0.2603, 0.7321, 0.9916], ["S", "2a", 0.0808, 0.4593, 0.2682], ["S", "2a", 0.3071, 0.4095, 0.6967]], "relaxed_in": "r²SCAN", "starting_structure": "a calculated one from the Open Quantum Materials Database"}, "values": {"filled_shells": {"Bi 6s": {"electrons_per_atom": 1.8, "centre_eV": -9.7, "lower_mark_eV": -11.5, "upper_mark_eV": -2.1}, "Bi 6p": {"electrons_per_atom": 1.5, "centre_eV": -4.52, "lower_mark_eV": -6.2, "upper_mark_eV": -1.8}, "Au 5d": {"electrons_per_atom": 9.5, "centre_eV": -3.34, "lower_mark_eV": -5.2, "upper_mark_eV": -1.5}, "O 2p": {"electrons_per_atom": 5.0, "centre_eV": -3.88, "lower_mark_eV": -7.0, "upper_mark_eV": -1.9}, "S 3p": {"electrons_per_atom": 4.7, "centre_eV": -2.83, "lower_mark_eV": -5.9, "upper_mark_eV": -0.6}}, "shares_within_0.3_eV_of_the_valence_band_top_percent": {"S 3p": 46, "Au 5d": 33, "O 2p": 4, "Bi 6p": 3, "Bi 6s": 1, "the rest": 12}, "shares_within_0.3_eV_of_the_conduction_band_bottom_percent": {"Bi 6p": 53, "S 3p": 10, "Au 5d": 7, "O 2p": 3, "Bi 6s": 1, "the rest": 25}, "shares_of_the_highest_filled_state_percent": {"Au 5d": 41, "S 3p": 35, "O 2p": 3, "Bi 6p": 2, "the rest": 19}, "shares_of_the_lowest_empty_state_percent": {"Bi 6p": 55, "S 3p": 11, "Au 5d": 10, "O 2p": 1, "the rest": 23}}, "ground_state": {"method": "r²SCAN", "program": "our DFT code", "energy_above_hull_meV_per_atom": 83, "magnetic_order": "none"}, "run_times": {"this_property": ["Our DFT code, r²SCAN single point with density of states (16 atoms, 75 k-points, 600-point k-mesh for the density of states): 87 s on 16 vCPUs (AMD EPYC)."]}}